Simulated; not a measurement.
{"formula": "Na3Np2VN6", "space_group": "C2/m", "property": "orbital make-up of the electronic states", "method": {"name": "r²SCAN, with Löwdin's projections of the states", "program": "our DFT code", "known_error": "In our tests on 61 crystals, our DFT code and VASP agreed within 0.05 eV on a centre and 1 point on a share nine times in ten, but another choice of orbitals often changes a share by 10 to 60% of itself, and typically moves a centre by 0.1 eV, or by 0.3 for an early metal's d and 0.7 for a metal's p."}, "notes": ["Our DFT code projects the states on free atoms' orbitals, made orthogonal by Löwdin's method, and our own script averages over energy, so counts and shares are approximate.", "A shell's centre is the mean energy of the middle 80% of its filled states, over all its element's atoms, and its marks are the means around their 10% and 90% points. Its count includes its share of the bonds, so a formally empty shell has one too.", "What a shell has below the lowest energy that is counted, as in the 2s bands of N, O and F, is left out, so its count can be short.", "Energies are from the valence-band top, and states are counted down to −12 eV. A shell may have gaps between its marks, so its centre is a mean and needn't be a level. Weight in a distant band can pull a mark far out, and the centre too.", "In reality the 5f states of Np are much changed by spin–orbit coupling and by correlation, which are left out, so their figures are only a rough guide.", "The shares of the highest filled and the lowest empty state are means over any states that are degenerate with them. Those within 0.3 eV can differ, since a flatter band nearby can outweigh that state.", "The rest of the states lies in shells that aren't named, such as most elements' outer s, or in no orbital, as between the atoms. Most metals' empty p shells aren't projected on, so their neighbours' counts and shares take in part of that weight.", "The d shell of Np is wide enough to take in part of the neighbours' states, so its weight in the filled states can be too high.", "The remaining notes are on the crystal's structure and ground state.", "A partly filled 5f shell has several states in r²SCAN, and a calculation can end in one that is up to 0.1 eV per atom above the lowest, with another gap and another ranking of the magnetic orders. In our tests, r²SCAN's volumes for metals with moments on uranium, plutonium or americium ran from 6% too small to 15% too large.", "The ground state's moments on neptunium are the spins alone, without the orbital moments that spin–orbit coupling brings. The real moments on neptunium, and their order, may be quite different, and in many such metals they vanish.", "r²SCAN puts the filled 5f levels of neptunium too high and the empty ones too low, so the real gap may be much wider than r²SCAN's.", "The ground state's two gaps alone don't show whether spin–orbit coupling has inverted the bands.", "r²SCAN can choose the wrong magnetic order, or give one to a crystal that really has none."], "caution": "The crystal's structure or ground state is in some doubt; see the notes after the results.", "structure": {"cell": {"a": 5.699, "b": 9.882, "c": 5.912, "beta": 108.52}, "sites": [["Na", "2a", 0, 0, 0], ["Na", "4g", 0, 0.3406, 0], ["Np", "4h", 0, 0.1668, 0.5], ["V", "2d", 0, 0.5, 0.5], ["N", "4i", 0.2339, 0, 0.6873], ["N", "8j", 0.226, 0.3361, 0.6874]], "relaxed_in": "r²SCAN", "starting_structure": "a calculated one from the Alexandria database"}, "values": {"filled_shells": {"Np 6d": {"electrons_per_atom": 1.8, "centre_eV": -3.94, "lower_mark_eV": -5.2, "upper_mark_eV": -2.2}, "Np 5f": {"electrons_per_atom": 3.7, "centre_eV": -1.85, "lower_mark_eV": -3.6, "upper_mark_eV": -0.5}, "V 3d": {"electrons_per_atom": 3.2, "centre_eV": -2.36, "lower_mark_eV": -4.3, "upper_mark_eV": -0.2}, "N 2p": {"electrons_per_atom": 3.9, "centre_eV": -3.07, "lower_mark_eV": -4.6, "upper_mark_eV": -1.5}}, "shares_within_0.3_eV_of_the_valence_band_top_percent": {"V 3d": 46, "Np 5f": 38, "N 2p": 11, "Np 6d": 2, "the rest": 2}, "shares_within_0.3_eV_of_the_conduction_band_bottom_percent": {"V 3d": 44, "Np 5f": 43, "N 2p": 6, "Np 6d": 4, "the rest": 3}, "shares_of_the_highest_filled_state_percent": {"V 3d": 56, "Np 5f": 20, "N 2p": 17, "Np 6d": 5, "the rest": 2}, "shares_of_the_lowest_empty_state_percent": {"V 3d": 55, "Np 5f": 35, "Np 6d": 6, "N 2p": 2, "the rest": 2}, "other_spins_edge_below_the_valence_band_top_eV": 1.03, "other_spins_edge_above_the_conduction_band_bottom_eV": 0.59, "top_and_bottom_have_opposite_spins": false}, "ground_state": {"method": "r²SCAN", "program": "our DFT code", "energy_above_hull_meV_per_atom": 95, "magnetic_order": "ferromagnetic", "kind_of_order_is_decided_in_this_method": false}, "notes_on_the_results": {"notes": ["The remaining notes are on the crystal's structure and ground state.", "The magnetic order is undecided, since the lowest states are too close to rank with confidence.", "The gap depends on the order: in r²SCAN and on the same k-points, another state, with opposed spins and no net moment, has a gap of 0.44 eV."]}, "run_times": {"this_property": ["Our DFT code, r²SCAN single point with density of states (12 atoms, 448 k-points, 1,440-point k-mesh for the density of states, spin-polarised): 2.2 min on 16 vCPUs (Intel Xeon)."]}}